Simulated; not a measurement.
{"formula": "Sr3InRhO6", "space_group": "R-3c", "property": "point defect", "of": {"defect": "Ce on Sr's site"}, "method": {"name": "DD-RSH-CAM supercell at one k-point, with the atoms held where r²SCAN left them after a search in PBEsol, and corrected for its size", "program": "VASP 6.6.1, with our DFT code for the band gap and the permittivities, and pydefect 0.10.1 for the correction", "known_error": "Levels of a 4f shell weren't checked against measurement, but in r²SCAN Eu's lay 1.1 and 2.9 eV nearer the valence band, in two crystals, than an empirical model of spectra puts them."}, "notes": ["Charges from +2 to 0 were calculated, in a supercell of 66 atoms whose images lie 9.6 Å apart. There, at one mean-value k-point, away from Γ, VASP relaxed eleven defect structures with PBEsol, and then, with r²SCAN, the best at each charge that the defect held. A relaxation stops, often at its first step in the second functional, once it is predicted to gain under 4 meV more in the first or 8 meV in the second, and that gain is counted. One that runs out of steps may have up to 50 meV left. The size correction (after Kumagai and Oba) uses a static permittivity of 12.1 to 13.8 by axis.", "Each charge's spin was chosen at a k-point that splits degenerate levels, and in PBEsol unless another came close there, so a higher one may be the true one. Only the nearest neighbours are listed, so longer bonds may be left out.", "The remaining notes are on the crystal's structure and ground state.", "The gap of an oxide of Zn, Cd, In or tetravalent Sn in r²SCAN is often half the real one."], "caution": "Some of these results are doubtful; see the notes after them.", "structure": {"cell": {"a": 9.631, "c": 11.425}, "sites": [["Sr", "18e", 0.3694, 0, 0.25], ["In", "6a", 0, 0, 0.25], ["Rh", "6b", 0, 0, 0], ["O", "36f", 0.0206, 0.1748, 0.385]], "relaxed_in": "r²SCAN", "starting_structure": "a calculated one from the Materials Project"}, "values": {"host_band_gap_eV": 4.6, "stable_charges": [2, 1, 0], "further_charges_may_be_stable": true, "transition_levels": [{"charges": "+2/+1", "above_valence_band_eV": 1.21, "below_conduction_band_eV": 3.39}, {"charges": "+1/0", "above_valence_band_eV": 3.64, "below_conduction_band_eV": 0.96}]}, "ground_state": {"method": "r²SCAN", "program": "our DFT code", "energy_above_hull_meV_per_atom": 0, "magnetic_order": "none"}, "notes_on_the_results": {"notes": ["VASP then ran DD-RSH-CAM on three of the defect's structures and on the perfect cell, with the atoms held. Those are the states that were stable in r²SCAN or might become so, with any other spin that lay lowest in PBEsol but that neither of the two could hold, and the hybrid hasn't tested any other charge. The valence-band top is the perfect cell's highest level, moved by r²SCAN's step from its k-point to the true top, and the gap of 4.6 eV is DD-RSH-CAM's by our DFT code. DD-RSH-CAM's share of exact exchange falls from 100% at short range to 22% at long range, which is the inverse of the crystal's electronic permittivity, and is half way between at 0.3 Å. Where a band edge is made of d levels whose shell isn't full, DD-RSH-CAM's gap can be far too wide: by 1 to 3 eV in the monoxides from MnO to NiO (Liu et al., 2020, J. Phys.: Condens. Matter 32, 015502). In our tests it is 0.7 eV too wide in TiO₂, whose shell is empty, and in LiCoO₂, whose cobalt has no moment, it is 6.5 eV where HSE06 gives 4.2.", "As the Fermi level rises through the gap, the defect's charge goes from +2 to +1, then 0. (+2/+1) lies 1.21 eV above the valence-band top and 3.39 eV below the conduction-band bottom. (+1/0) lies 3.64 eV above the valence-band top and 0.96 eV below the conduction-band bottom. No negative state was found to be stable in the gap.", "Counting from the valence-band top, the study from r²SCAN's energies, in HSE06's gap of 3.3 eV, has (+2/+1) at 1.32 eV; (+1/0) at 2.81 eV. That puts (+2/+1) 2.00 eV and (+1/0) 0.51 eV below HSE06's conduction-band bottom.", "At a charge of +2, it has 8 O at 2.35 to 2.59 Å, where Sr had 8 O at 2.51 to 2.69 Å. At a charge of +1, with one unpaired electron and 98% of the atoms' spin on one Ce, it has 8 O at 2.41 to 2.64 Å, where Sr had 8 O at 2.51 to 2.69 Å. At a charge of 0, with two unpaired electrons and 88% of the atoms' spin on one Ce and one Rh, it has 8 O at 2.23 to 2.69 Å, where Sr had 8 O at 2.51 to 2.69 Å.", "At a charge of +2, DD-RSH-CAM leaves a force of 1.0 eV/Å, net of any in the perfect cell, on an atom, so that state might gain up to some tenths of an eV by relaxing.", "Where Ce has a partly filled d or f shell, its levels are less sure, since its structures and spins come from semilocal functionals, and a hybrid too can misplace such a shell. Spin–orbit coupling is left out, though it is strong in the f shell of Ce. No run was made at a negative charge, since the search stops where PBEsol shows no level of the defect's own for more electrons, so such a state isn't ruled out."]}, "run_times": {"this_property": ["Our DFT code, r²SCAN DFPT permittivity and Born charges with their ground state (22 atoms, 54 k-points, further k-points of its own for the field's response): 24 s on 16 vCPUs (AMD EPYC).", "Our DFT code, RPA@r²SCAN dielectric matrix at one q-point with its ground state (22 atoms, 4 k-points, 1,276 empty bands, 150 eV screening cutoff): 28 s on 16 vCPUs (AMD EPYC).", "Our DFT code, DD-RSH-CAM single point (22 atoms, 32 k-points): 49 s on 16 vCPUs (AMD EPYC).", "Our DFT code, r²SCAN single point (22 atoms, 32 k-points): 10 s on 4 vCPUs (AMD EPYC).", "Our DFT code, HSE06 single point (22 atoms, 32 k-points): 38 s on 16 vCPUs (AMD EPYC).", "Our DFT code, r²SCAN single point with band energies (22 atoms, 54 k-points, bands at 4 k-points): 15 s on 4 vCPUs (AMD EPYC).", "Our DFT code, r²SCAN DFPT Γ-point phonons, permittivity and Born charges with their ground state (22 atoms, 54 k-points, further k-points of its own for the field's response): 60 s on 16 vCPUs (AMD EPYC).", "pydefect, finite-size charge corrections, 9 runs: 2 to 3 s each on 4 vCPUs (AMD EPYC), summing to 23 s.", "Its runs, timed or not, include those on the perfect crystal, and the semilocal search for the defect's structures."]}}